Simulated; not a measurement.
{"formula": "RbCe2Br6", "space_group": "C2/c", "property": "magnetic ordering temperature, exchange couplings and magnons", "method": {"name": "r²SCAN+U (U = 1 eV on Ce) fit to collinear orders' energies, with a classical Monte Carlo", "program": "The DFT code and UppASD 6.0.2", "known_error": "Our tests had too few crystals with such spins to give its error."}, "notes": ["These values belong to the calculated collinear order, which may well not be the real one, and another order would have others.", "The couplings are from the energies of collinear orders, with the relaxed crystal held. 14 runs were made, in cells of up to 36 atoms, of which 2 are left out, for moments that changed their sizes or directions. The k-meshes have 16 to 30 points. The order's distortion, which is averaged out of the structure, is left out of these runs too. It lowers the calculated order, so the model can understate that order's stability and its ordering temperature.", "The Curie–Weiss temperature is much rougher than an ordering temperature, and can have the wrong sign where couplings compete.", "With the same couplings, quantum spins S would have mean-field and Curie–Weiss temperatures (S + 1)/S times as large as these classical ones.", "With a U the couplings and magnons may still be too strong. Classical spins order too low, which can hide that in the temperature.", "The remaining notes are on the crystal's structure and ground state.", "In our tests on UO₂, CeO₂ and CeF₃, the gap in r²SCAN+U was about 1 to 3 eV too narrow (against the measured gaps in Chen and Kaltsoyannis, J. Phys. Chem. C 126, 11426, 2022; Lukens et al., Chemical Science, 2023; and Itoh et al., Journal of Luminescence, 2009).", "r²SCAN+U can choose the wrong magnetic order, or give one to a crystal that really has none."], "caution": "The crystal's structure or ground state is in some doubt; see the notes after the results.", "structure": {"cell": {"a": 15.987, "b": 12.779, "c": 7.967, "beta": 115.92}, "sites": [["Rb", "4e", 0, 0.1805, 0.25], ["Ce", "8f", 0.2363, 0.4232, 0.9239], ["Br", "8f", 0.1282, 0.0423, 0.6717], ["Br", "8f", 0.1306, 0.4057, 0.5076], ["Br", "8f", 0.1374, 0.2608, 0.0388]], "relaxed_in": "r²SCAN+U (U = 1 eV on Ce)", "starting_structure": "a calculated one from the Alexandria database"}, "values": {"curie_temperature_K": null}, "ground_state": {"method": "r²SCAN+U", "program": "dft", "energy_above_hull_meV_per_atom": 29, "magnetic_order": "ferromagnetic", "kind_of_order_is_decided_in_this_method": false}, "notes_on_the_results": {"notes": ["Because of the f moments of Ce, none of the figures below is given as a value.", "They are fitted to E = −Σ J e·e over pairs of unit vectors, so a positive J favours parallel spins. There are 7 couplings, out to 8.0 Å, which take in those of longer bonds. Of the couplings, 1 is too small to tell from none, and taken as none. The fit misses the energies by 0.01 meV per spin, where those energies span 40 meV per spin. The spins are Ce 1.5 μB, by the orders' net moments. Spin–orbit coupling is left out, and the functional describes the f moments of Ce badly, so what follows may be far from the truth.", "The chief couplings in meV, each with the first atom's number of such neighbours: Ce–Ce +14.1 (2 at 4.44 Å), +12.2 (1 at 4.56 Å), −5.6 (1 at 6.82 Å), −5.5 (2 at 7.05 Å), +5.6 (1 at 7.73 Å), −6.7 (2 at 7.97 Å).", "All of one atom's couplings add up to: Ce +15.9 meV.", "Cooled in UppASD, the model ends in a spiral with a period of about 8.5 Å, 14 meV per spin below this order. That gain is 63.0% of the cooled state's energy. In that state the Ce–Ce pairs at 7.05 Å that are parallel in this order have a mean cosine of −0.73, and the Ce–Ce pairs at 7.97 Å that are parallel in this order have a mean cosine of −0.71.", "In a classical Monte Carlo (UppASD) the cooled state orders at 91 K, against 164 K in mean field. That state isn't the collinear order that was calculated. The Curie–Weiss temperature is +62 K for these classical spins.", "The remaining notes are on the crystal's structure and ground state.", "The magnetic order is undecided, since the lowest states are too close to rank with confidence.", "An order of the f orbitals shifts atoms by up to 0.06 Å, which is averaged out in the structure that is given."]}, "run_times": {"this_property": ["r²SCAN+U single point, 14 runs (spin-polarised): from 5.1 min (18 atoms, 30 k-points) to 58 min (36 atoms, 16 k-points) on 16 vCPUs, summing to 6.4 h.", "r²SCAN+U single point, with its SCF unconverged, 2 runs (36 atoms, 16 k-points, spin-polarised): 11 to 52 min each on 16 vCPUs (Intel Xeon).", "UppASD, classical Heisenberg Monte Carlo temperature scan with the model's ground state (4 spins and 18 couplings per cell, supercells of some thousands of spins): 21 s on 16 vCPUs (Intel Xeon).", "Together these used 118 vCPU-hours."]}}